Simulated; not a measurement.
{"formula": "La3Cu4Zn4", "space_group": "Immm", "property": "Bader charges", "method": {"name": "r²SCAN, with Bader's analysis of the density", "program": "our DFT code", "known_error": "In our tests on over 100 crystals, our DFT code's and VASP's mean charges of an element differed by 0.01 e in the median, and by about 0.3 e at most, in perchlorates, where our DFT code's match a calculation with all the electrons."}, "notes": ["Sites are numbered by element in the order of the structure's list, and are given only where an element's atoms differ by 0.05 e or more.", "A Bader charge is not an oxidation state: in a salt it's usually smaller, and in an alloy it also counts how the atoms share the space.", "Our own script averages the atoms' charges, and gives any maximum of the density on a bond between two like atoms of a non-metal or metalloid to those atoms.", "Electrons between the atoms, as in an electride, count as an atom's unless the density has a maximum there."], "values": {"mean_charges_e": {"La": 1.44, "Cu": -0.73, "Zn": -0.35}, "charges_of_unlike_sites_e": {"Cu1": -0.76, "Cu2": -0.69, "Zn1": -0.16, "Zn2": -0.55}, "mean_basin_volumes_Å3": {"La": 23.2, "Cu": 19.4, "Zn": 18.7}}, "structure": {"cell": {"a": 3.981, "b": 4.259, "c": 26.199}, "sites": [["La", "2a", 0, 0, 0], ["La", "4j", 0.5, 0, 0.3496], ["Cu", "4i", 0, 0, 0.4519], ["Cu", "4j", 0.5, 0, 0.1951], ["Zn", "4i", 0, 0, 0.2511], ["Zn", "4j", 0.5, 0, 0.0984]], "relaxed_in": "r²SCAN", "starting_structure": "a calculated one from the Alexandria database"}, "ground_state": {"method": "r²SCAN", "program": "our DFT code", "energy_above_hull_meV_per_atom": 30, "magnetic_order": "none"}, "run_times": {"this_property": ["Our DFT code, r²SCAN single point with Bader charges (11 atoms, 392 k-points): 55 s on 4 vCPUs (AMD EPYC)."]}}